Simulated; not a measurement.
{"formula": "K3Bi2NpS6", "space_group": "C2/m", "property": "Mössbauer parameters", "of": {"nucleus": "237Np"}, "method": {"name": "r²SCAN+rVV10", "program": "dft", "known_error": "In our tests its isomer shifts missed 6 measured ones by 6 mm/s on average, of a range of 92."}, "notes": ["The parameters are for atoms at rest. They are calculated with harder PAW data than usual. Velocities are for the γ ray of 59.54 keV. The coupling is eQVzz, for the ground level's tabulated quadrupole moment Q of +3886 mb (Stone, IAEA, INDC(NDS)-0833, 2021).", "The isomer shift is against NpAl₂, from the density at the nucleus by a straight line that is fitted to the measured shifts of 6 sites. So few sites, of which only one is in a metal, make the known error itself unsure. The one of Np(VI) was missed by 16 mm/s when it was left out of the fit. We haven't compared this nucleus's calculated couplings with measured ones.", "Spin–orbit coupling is left out, which can move the gradients at and beside Bi and Np. In our tests it moved some heavy elements' by next to nothing, and Bi's in Bi₂Se₃ by over half.", "The gradients are those of the magnetic state, whose order, uneven filling of the orbitals or slight distortion can give a site a gradient or an asymmetry that the structure's symmetry forbids.", "The remaining notes are on the crystal's structure and ground state.", "A partly filled 5f shell has several states in r²SCAN, and a calculation can end in one that is up to 0.1 eV per atom above the lowest, with another gap and another ranking of the magnetic orders.", "The ground state's moments on neptunium are the spins alone, without the orbital moments that spin–orbit coupling brings. The real moments on neptunium, and their order, may be quite different, or they may vanish.", "r²SCAN puts the filled 5f levels of neptunium too high and the empty ones too low, so the real gap may be much wider than r²SCAN's.", "The ground state's two gaps alone don't show whether spin–orbit coupling has inverted the bands.", "With spin–orbit coupling a gap in r²SCAN+rVV10 is usually too narrow, unless the bands are inverted, so it needn't be nearer the real one than the gap without.", "r²SCAN+rVV10 can choose the wrong magnetic order, or give one to a crystal that really has none."], "caution": "The crystal's structure or ground state is in some doubt; see the notes after the results.", "values": {"sites": {"Np": {"isomer_shift_mm_per_s": 22, "quadrupole_coupling_mm_per_s": null}}}, "structure": {"cell": {"a": 7.145, "b": 12.374, "c": 7.684, "beta": 108.04}, "sites": [["K", "2a", 0, 0, 0], ["K", "4g", 0, 0.332, 0], ["Bi", "4h", 0, 0.1665, 0.5], ["Np", "2d", 0, 0.5, 0.5], ["S", "4i", 0.2389, 0, 0.7128], ["S", "8j", 0.2367, 0.334, 0.7123]], "relaxed_in": "r²SCAN+rVV10", "starting_structure": "a calculated one from the Alexandria database"}, "ground_state": {"method": "r²SCAN+rVV10", "program": "dft", "energy_above_hull_meV_per_atom": 0, "magnetic_order": "antiferromagnetic", "kind_of_order_is_decided_in_this_method": false}, "notes_on_the_results": {"notes": ["At Np the calculation gives a quadrupole coupling eQVzz of +12.90 mm/s, from Vzz = +6.59 at 56° to its shortest bond (to S) and η = 0.05, with Vzz in 10²¹ V/m².", "No quadrupole coupling is given as a value, since the f shell may be partly filled, and this calculation can't be relied on for which of its orbitals are filled.", "No hyperfine field is given, since at Np it usually comes mostly from the 5f electrons' orbital moment, which needs spin–orbit coupling.", "The remaining notes are on the crystal's structure and ground state.", "Its orders lie further apart than couplings of spins could put them, mostly by their fillings of the 5f orbitals, so the order is in doubt."]}, "run_times": {"this_property": ["r²SCAN+rVV10 single point with electric field gradients (24 atoms, 72 k-points, spin-polarised, 800 eV cutoff): 25 min on 32 vCPUs (Intel Xeon)."]}}